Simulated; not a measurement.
{"formula": "Ru(SO4)2", "space_group": "C2/m", "property": "altermagnetism and spin splitting", "method": {"name": "r²SCAN+rVV10", "program": "dft", "known_error": "Its classing of a given order agreed with a second analysis for all 137 antiferromagnets in our tests, so it is as sure as the calculated order and structure."}, "notes": ["The remaining notes are on the crystal's structure and ground state.", "Without a U, the gap in r²SCAN+rVV10 of a compound with moments on an open d shell can be several times too narrow.", "r²SCAN+rVV10 can choose the wrong magnetic order, or give one to a crystal that really has none."], "caution": "The crystal's structure or ground state is in some doubt; see the notes after the results.", "structure": {"cell": {"a": 9.357, "b": 6.588, "c": 4.616, "beta": 100.52}, "sites": [["Ru", "2a", 0, 0, 0], ["S", "4i", 0.1994, 0, 0.6599], ["O", "4i", 0.1654, 0, 0.3277], ["O", "4i", 0.352, 0, 0.7527], ["O", "8j", 0.1182, 0.1757, 0.773]], "relaxed_in": "r²SCAN+rVV10", "starting_structure": "a calculated one from the Alexandria database"}, "values": {"is_altermagnet": false, "largest_spin_moment_within_a_sphere_μB": 1.1}, "ground_state": {"method": "r²SCAN+rVV10", "program": "dft", "energy_above_hull_meV_per_atom": 17, "magnetic_order": "antiferromagnetic"}, "notes_on_the_results": {"notes": ["In the calculated order, spins are opposed in all of the Ru–Ru pairs at 4.62 Å and in all at 5.72 Å. The real crystal's pattern can be another.", "It isn't an altermagnet, since a translation takes one spin's atoms to the other's, which makes the two spins' bands the same at every k-point. None of the orders that were searched is one.", "The remaining notes are on the crystal's structure and ground state.", "The ground state leaves out spin–orbit coupling, which is strong on Ru, and can change or remove the moments, and with them the order and any gap."]}}